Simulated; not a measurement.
{"material": "WSeTe on PtSe₂", "family": "stacked monolayers of transition-metal dichalcogenides", "design": {"first": "PtSe2", "second": "WSeTe"}, "what": "The band offsets of one monolayer on another. The barrier for an electron is the second sheet's conduction edge less the first's, and for a hole the first's valence edge less the second's. Where a sheet's two faces are of different elements, the one named last faces the other sheet. A polar sheet's free structure may be given either way up. No sheet's stability was tested. Structures are Cartesian, in Å.", "method": "Each free sheet is relaxed in r²SCAN+rVV10 within its structure type, after a rough relaxation in PBEsol. Its band edges against the vacuum are HSE06's, with r²SCAN's shift by spin–orbit coupling. A slightly strained common cell, relaxed in r²SCAN+rVV10, adds the dipole that joining makes. It stands for a twisted or incommensurate stack, on which the spacing and binding depend. The sheets' mixing of states and screening of each other are left out, as are excitons, and an alloy is one ordered cell. All is in VASP, without spin polarisation.", "check_against_measurements": {"summary": "Five measured barriers for electrons, all between dichalcogenides of Mo, W or Pt, were missed by 0.07 eV on average, and the difference between two that share a sheet by 0.13 eV, against 0.29 for predicting no change. Three are differences of excitons' energies that neglect their binding, so are probably too small (Baranowski 2017, Catanzaro 2023, Zhao 2024), one is converted from a valence offset (Li 2021, with Goryca 2019's gaps), and the only one from tunnelling spectra was missed by 0.26 eV (Zhang 2025). No polar sheet, no sheet of Zr, Hf or Pd, and no gap or binding energy was checked.", "properties": {"barrier for electrons": {"bar": "missed, with only five measured junctions and four independent changes, where it asks for six of each (their error in a change was 0.13 eV, against 0.29 for predicting none)", "least_change_taken_as_resolved": "0.3 eV"}}, "failed": {"barrier for holes": "an error in a change of 1.12 eV, against a bar of 0.35 and 1.07 for predicting no change, mostly through three doubtful measurements among nine"}}, "first": {"name": "PtSe2", "formula": "PtSe2", "structure_type": "octahedra, like CdI₂", "edges_against_the_facing_vacuum_eV": {"r2SCAN": {"valence": -5.928, "conduction": -4.34}, "HSE06": {"valence": -6.099, "conduction": -4.167}, "HSE06_with_spin_orbit_shift": {"valence": -5.895, "conduction": -4.154}}, "edges_in_this_cell's_zone": ["Γ", "0.49 Å⁻¹ from Γ"], "gap_eV": 1.741, "least_direct_gap_eV": 2.075, "vacuum_rise_from_far_to_facing_side_eV": 0.0, "before_relaxing": {"symbols": ["Se", "Pt", "Se"], "cell": [[3.6608, 0.0, 0.0], [-1.8304, 3.170346, 0.0], [0.0, 0.0, 16.888908]], "positions": [[-0.0, 2.113564, 7.0], [0.0, 0.0, 8.444454], [1.8304, 1.056782, 9.888908]]}, "relaxed": {"symbols": ["Se", "Pt", "Se"], "cell": [[3.688999, 0.0, 0.0], [-1.844499, 3.194767, 0.0], [0.0, 0.0, 16.65252]], "positions": [[-0.0, 2.129845, 7.0], [-0.0, 0.0, 8.32626], [1.844499, 1.064922, 9.65252]]}}, "second": {"name": "WSeTe", "formula": "WTeSe", "structure_type": "trigonal prisms, like MoS₂", "edges_against_the_facing_vacuum_eV": {"r2SCAN": {"valence": -4.731, "conduction": -3.255}, "HSE06": {"valence": -4.903, "conduction": -3.104}, "HSE06_with_spin_orbit_shift": {"valence": -4.648, "conduction": -3.154}}, "edges_in_this_cell's_zone": ["K", "K"], "gap_eV": 1.493, "least_direct_gap_eV": 1.493, "vacuum_rise_from_far_to_facing_side_eV": -0.772, "before_relaxing": {"symbols": ["Se", "W", "Te"], "cell": [[3.3667, 0.0, 0.0], [-1.68335, 2.915648, 0.0], [0.0, 0.0, 17.626594]], "positions": [[-0.0, 1.943765, 7.0], [0.0, 0.0, 8.681272], [-0.0, 1.943765, 10.626594]]}, "relaxed": {"symbols": ["Se", "W", "Te"], "cell": [[3.420132, 0.0, 0.0], [-1.710066, 2.961921, 0.0], [0.0, 0.0, 17.471381]], "positions": [[-0.0, 1.974614, 7.0], [-0.0, 0.0, 8.614194], [-0.0, 1.974614, 10.471381]]}}, "alignment": "type II, with electrons in PtSe₂ and holes in WSeTe, 0.71 eV apart", "barriers_from_first_into_second_eV": {"electron": 0.78, "hole": -1.027}, "stack": {"principal_strains": [[0.0052, 0.0052], [-0.0051, -0.0051]], "spacing_A": 3.676, "rigid_binding_meV_per_A2": 16.37, "rise_of_second_sheet_by_the_dipole_eV": -0.22, "before_relaxing": {"symbols": ["Se", "Pt", "Se", "Se", "Pt", "Se", "Se", "Pt", "Se", "Se", "Pt", "Se", "Se", "Pt", "Se", "Se", "Pt", "Se", "Se", "Pt", "Se", "Se", "Pt", "Se", "Se", "Pt", "Se", "Se", "Pt", "Se", "Se", "Pt", "Se", "Se", "Pt", "Se", "Se", "Pt", "Se", "Se", "Pt", "Se", "Se", "Pt", "Se", "Se", "Pt", "Se", "Se", "W", "Te", "Se", "W", "Te", "Se", "W", "Te", "Se", "W", "Te", "Se", "W", "Te", "Se", "W", "Te", "Se", "W", "Te", "Se", "W", "Te", "Se", "W", "Te", "Se", "W", "Te", "Se", "W", "Te", "Se", "W", "Te", "Se", "W", "Te", "Se", "W", "Te", "Se", "W", "Te", "Se", "W", "Te", "Se", "W", "Te", "Se", "W", "Te", "Se", "W", "Te"], "cell": [[14.832197, 0.0, 0.0], [-7.416098, 12.84506, 0.0], [0.0, 0.0, 23.552901]], "positions": [[-0.0, 2.140844, 7.0], [0.0, 0.0, 8.32626], [1.854024, 1.070421, 9.65252], [-1.854025, 5.352109, 7.0], [-1.854024, 3.211265, 8.32626], [-0.0, 4.281686, 9.65252], [-3.708049, 8.563374, 7.0], [-3.708049, 6.42253, 8.32626], [-1.854025, 7.492951, 9.65252], [-5.562073, 11.774639, 7.0], [-5.562073, 9.633795, 8.32626], [-3.708049, 10.704217, 9.65252], [3.708049, 2.140844, 7.0], [3.708049, 0.0, 8.32626], [5.562073, 1.070421, 9.65252], [1.854025, 5.352109, 7.0], [1.854025, 3.211265, 8.32626], [3.708049, 4.281686, 9.65252], [0.0, 8.563374, 7.0], [0.0, 6.42253, 8.32626], [1.854024, 7.492951, 9.65252], [-1.854024, 11.774639, 7.0], [-1.854024, 9.633795, 8.32626], [0.0, 10.704217, 9.65252], [7.416098, 2.140844, 7.0], [7.416099, 0.0, 8.32626], [9.270123, 1.070421, 9.65252], [5.562074, 5.352109, 7.0], [5.562074, 3.211265, 8.32626], [7.416098, 4.281686, 9.65252], [3.70805, 8.563374, 7.0], [3.70805, 6.42253, 8.32626], [5.562074, 7.492951, 9.65252], [1.854025, 11.774639, 7.0], [1.854025, 9.633795, 8.32626], [3.708049, 10.704217, 9.65252], [11.124148, 2.140844, 7.0], [11.124148, 0.0, 8.32626], [12.978172, 1.070421, 9.65252], [9.270123, 5.352109, 7.0], [9.270123, 3.211265, 8.32626], [11.124147, 4.281686, 9.65252], [7.416099, 8.563374, 7.0], [7.416099, 6.42253, 8.32626], [9.270123, 7.492951, 9.65252], [5.562074, 11.774639, 7.0], [5.562075, 9.633795, 8.32626], [7.416099, 10.704217, 9.65252], [10.068025, 1.29676, 16.552901], [12.019629, 1.522112, 14.938707], [10.068025, 1.29676, 13.08152], [9.677704, 4.677039, 16.552901], [11.629309, 4.902391, 14.938707], [9.677704, 4.677039, 13.08152], [6.945457, 2.648871, 16.552901], [8.897062, 2.874223, 14.938707], [6.945457, 2.648871, 13.08152], [4.21321, 0.620704, 16.552901], [6.164815, 0.846056, 14.938707], [4.21321, 0.620704, 13.08152], [6.555136, 6.02915, 16.552901], [8.506741, 6.254502, 14.938707], [6.555136, 6.02915, 13.08152], [3.822889, 4.000983, 16.552901], [5.774494, 4.226335, 14.938707], [3.822889, 4.000983, 13.08152], [1.090642, 1.972815, 16.552901], [3.042247, 2.198167, 14.938707], [1.090642, 1.972815, 13.08152], [5.774495, 12.789708, 16.552901], [0.31, 0.17, 14.938707], [5.774495, 12.789708, 13.08152], [6.164815, 9.409429, 16.552901], [8.11642, 9.634781, 14.938707], [6.164815, 9.409429, 13.08152], [3.432568, 7.381262, 16.552901], [5.384173, 7.606614, 14.938707], [3.432568, 7.381262, 13.08152], [0.700321, 5.353094, 16.552901], [2.651926, 5.578446, 14.938707], [0.700321, 5.353094, 13.08152], [12.800271, 3.324927, 16.552901], [-0.080321, 3.550279, 14.938707], [12.800271, 3.324927, 13.08152], [3.042248, 10.761541, 16.552901], [4.993852, 10.986893, 14.938707], [3.042248, 10.761541, 13.08152], [0.310001, 8.733373, 16.552901], [2.261606, 8.958725, 14.938707], [0.310001, 8.733373, 13.08152], [-2.422246, 6.705206, 16.552901], [-0.470641, 6.930558, 14.938707], [-2.422246, 6.705206, 13.08152], [-0.08032, 12.113653, 16.552901], [1.871285, 12.339004, 14.938707], [-0.08032, 12.113653, 13.08152], [-2.812567, 10.085485, 16.552901], [-0.860962, 10.310837, 14.938707], [-2.812567, 10.085485, 13.08152], [9.287383, 8.057318, 16.552901], [-3.593209, 8.28267, 14.938707], [9.287383, 8.057318, 13.08152], [-5.935135, 11.437597, 16.552901], [-3.98353, 11.662949, 14.938707], [-5.935135, 11.437597, 13.08152]]}, "relaxed": {"symbols": ["Se", "Pt", "Se", "Se", "Pt", "Se", "Se", "Pt", "Se", "Se", "Pt", "Se", "Se", "Pt", "Se", "Se", "Pt", "Se", "Se", "Pt", "Se", "Se", "Pt", "Se", "Se", "Pt", "Se", "Se", "Pt", "Se", "Se", "Pt", "Se", "Se", "Pt", "Se", "Se", "Pt", "Se", "Se", "Pt", "Se", "Se", "Pt", "Se", "Se", "Pt", "Se", "Se", "W", "Te", "Se", "W", "Te", "Se", "W", "Te", "Se", "W", "Te", "Se", "W", "Te", "Se", "W", "Te", "Se", "W", "Te", "Se", "W", "Te", "Se", "W", "Te", "Se", "W", "Te", "Se", "W", "Te", "Se", "W", "Te", "Se", "W", "Te", "Se", "W", "Te", "Se", "W", "Te", "Se", "W", "Te", "Se", "W", "Te", "Se", "W", "Te", "Se", "W", "Te"], "cell": [[14.832197, 0.0, 0.0], [-7.416098, 12.84506, 0.0], [0.0, 0.0, 23.801135]], "positions": [[-3.5e-05, 2.140085, 7.001214], [9.6e-05, -0.000382, 8.323645], [1.857706, 1.067904, 9.637363], [-1.853501, 5.352691, 7.000548], [-1.854051, 3.211366, 8.319259], [-0.003276, 4.27775, 9.638464], [-3.70841, 8.563206, 7.001745], [-3.708048, 6.421906, 8.320798], [-1.852122, 7.496552, 9.635576], [-5.562283, 11.77496, 7.002759], [-5.562138, 9.634782, 8.321639], [-3.710288, 10.707363, 9.636818], [3.707966, 2.141696, 7.001602], [3.707825, 0.000171, 8.320657], [5.564533, 1.069424, 9.639403], [1.854512, 5.351886, 7.002035], [1.853223, 3.211154, 8.320897], [3.707066, 4.284507, 9.63004], [-9.1e-05, 8.563107, 7.00293], [0.000557, 6.422723, 8.322603], [1.853507, 7.492162, 9.639582], [-1.854319, 11.774458, 7.0], [-1.853571, 9.633656, 8.321092], [-0.001033, 10.703541, 9.638996], [7.416955, 2.140854, 7.002257], [7.415832, 0.000148, 8.320095], [9.265009, 1.06806, 9.634218], [5.561291, 5.351415, 7.001402], [5.563049, 3.210674, 8.321804], [7.416253, 4.283451, 9.63993], [3.707562, 8.564348, 7.000967], [3.708228, 6.4235, 8.320587], [5.561478, 7.494266, 9.640886], [1.854545, 11.774536, 7.001668], [1.853165, 9.633421, 8.322582], [3.713742, 10.703152, 9.632808], [11.123424, 2.140884, 7.001122], [11.124539, 0.000213, 8.320924], [12.976765, 1.076429, 9.637168], [9.26999, 5.352535, 7.002374], [9.269972, 3.21197, 8.323255], [11.128125, 4.281225, 9.639458], [7.416958, 8.563005, 7.000654], [7.415403, 6.422067, 8.321021], [9.269502, 7.488789, 9.631912], [5.561984, 11.774806, 7.002035], [5.56258, 9.633462, 8.319934], [7.414169, 10.702818, 9.639597], [10.067479, 1.296899, 16.800681], [12.020935, 1.521829, 15.180164], [10.072812, 1.297775, 13.317502], [9.677923, 4.676797, 16.80025], [11.628669, 4.901038, 15.179733], [9.676027, 4.678298, 13.311639], [6.945566, 2.648082, 16.800042], [8.896617, 2.874719, 15.178674], [6.94492, 2.646875, 13.310525], [4.213601, 0.62063, 16.800032], [6.164293, 0.846363, 15.179195], [4.211002, 0.619244, 13.311453], [6.555345, 6.029294, 16.800366], [8.506238, 6.254593, 15.179992], [6.555578, 6.029806, 13.310135], [3.823588, 4.000428, 16.801123], [5.776244, 4.226269, 15.179725], [3.823747, 3.998787, 13.322305], [1.090714, 1.972578, 16.800571], [3.041277, 2.196906, 15.180572], [1.087729, 1.976883, 13.314015], [5.774785, 12.789894, 16.800602], [0.310806, 0.170021, 15.178582], [5.774329, 12.785668, 13.314465], [6.165016, 9.409019, 16.800048], [8.115456, 9.636812, 15.179032], [6.163223, 9.408751, 13.309538], [3.432634, 7.380882, 16.800018], [5.384702, 7.606162, 15.178622], [3.435568, 7.38077, 13.310652], [0.700236, 5.353601, 16.800044], [2.651868, 5.579025, 15.18054], [0.701906, 5.355278, 13.312836], [12.80031, 3.324637, 16.800119], [-0.080895, 3.551423, 15.179489], [12.800873, 3.32461, 13.308373], [3.041746, 10.761238, 16.801135], [4.992912, 10.985802, 15.180617], [3.037961, 10.76216, 13.318999], [0.309715, 8.733236, 16.800367], [2.261038, 8.957395, 15.178993], [0.309006, 8.733474, 13.309919], [-2.422154, 6.704894, 16.80083], [-0.471269, 6.931629, 15.178398], [-2.425454, 6.700762, 13.315778], [-0.080399, 12.11381, 16.800034], [1.870838, 12.340209, 15.181131], [-0.081035, 12.117103, 13.31145], [-2.812419, 10.085529, 16.800001], [-0.859772, 10.310688, 15.179218], [-2.80865, 10.083346, 13.314607], [9.287254, 8.057838, 16.800741], [-3.592033, 8.282087, 15.181272], [9.287459, 8.061291, 13.3202], [-5.935009, 11.438046, 16.8005], [-3.983526, 11.662417, 15.179239], [-5.932814, 11.438399, 13.310496]]}}, "run_times": ["r²SCAN+rVV10 relaxation of a free sheet in VASP, on 9×9 k-points, 2 runs (3 atoms): 258 to 325 s each on 16 vCPUs (Intel Xeon).", "r²SCAN and HSE06 bands of a free sheet in VASP, on 12×12 k-points (3 atoms): 101 s on 16 vCPUs (AMD EPYC).", "r²SCAN bands of a free sheet with spin–orbit coupling in VASP, on 24×24 k-points (3 atoms): 111 s on 16 vCPUs (AMD EPYC).", "r²SCAN and HSE06 bands of a free sheet in VASP, on 18×18 k-points (3 atoms): 241 s on 16 vCPUs (Intel Xeon).", "r²SCAN bands of a free sheet with spin–orbit coupling in VASP, on 36×36 k-points (3 atoms): 333 s on 16 vCPUs (AMD EPYC).", "r²SCAN+rVV10 search for the stack's spacing in VASP, on 2×2 k-points (105 atoms): 3,261 s on 60 vCPUs (Intel Xeon).", "r²SCAN+rVV10 relaxation of the stack in VASP, on 2×2 k-points (105 atoms): 2,485 s on 60 vCPUs (AMD EPYC).", "r²SCAN+rVV10 energy and dipole of the stack in VASP, on 2×2 k-points (105 atoms): 1,549 s on 60 vCPUs (AMD EPYC).", "r²SCAN+rVV10 energy and dipole of the stack's lower sheet in VASP, on 2×2 k-points (48 atoms): 422 s on 60 vCPUs (Intel Xeon).", "r²SCAN+rVV10 energy and dipole of the stack's upper sheet in VASP, on 2×2 k-points (57 atoms): 1,152 s on 60 vCPUs (AMD EPYC)."]}